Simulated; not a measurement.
{"layers_of": "CN", "formula": "CN", "series": "Only the coverage changes.", "face": "TiSi(210)", "about": "Part of a network of reactions for the thermal atomic layer deposition of TiSi on itself. The slab was cut from the crystal at rev-vdW-DF2's lattice (a = 6.520, b = 3.632, c = 4.994 Å), and is 8.2 Å thick, with its lowest 56% of atoms held and Si outermost. In rev-vdW-DF2 it had the lowest surface energy of 38 endings of 9 low-index faces that aren't polar, each in its smallest cell, at chemical potentials midway between those of the film's equilibria with its two neighbouring solids. In rev-vdW-DF2's tests of this slab with Cl, CO and an adatom, a finer k-mesh than the energies' moved an energy of adsorption by up to 0.005 eV (0.3%), a wider cell (where the site was the same) by 0.006 eV (0.4%), and more held layers by 0.03 eV (1.6%), where the percentages are of those energies' mean size.", "method": "Plane-wave PAW DFT in our DFT code. rev-vdW-DF2 made the structures and vibrations, from starts that learned potentials proposed, and r²SCAN+rVV10, optB88-vdW and RPBE are single points on those structures. optB88-vdW is close kin to rev-vdW-DF2, so their agreement shows little. RPBE has no dispersion, so it binds large fragments too weakly, to the slab and to each other. A star marks what is adsorbed. Energies are electronic, with no zero-point energy unless they say so. PET-MAD ran with D3 dispersion. The slab is Ti32Si32, with its lowest 36 atoms held, in a cell of 0.97 nm² by 25 Å, with a dipole correction. Its k-mesh is 2×2 shifted for structures and 3×3 shifted for energies, which are extrapolated from a Gaussian smearing of 0.2 eV. Each energy had a search for lower electronic states. rev-vdW-DF2's also tested for a magnet, and the other methods have spin only where it found one. Each layer is the lowest that was found with every copy whole and touching the slab, and with no atom of the slab over about 1.8 Å from its site. It has to repeat with the cell, so an order that doesn't fit is missed. Copies may not come within bonding distance, of about 1.25 single bonds, except by metal, Si or B atoms, or as bare P. Nothing here tests a layer against breaking up, or against a compound of the film.", "known_errors": ["Against 9 binding energies of H, O and small molecules on Ru, Rh and Ir, derived from measurements, the mean absolute error was 0.33 eV (29% of the mean size) in rev-vdW-DF2, 0.49 (43%) in r²SCAN+rVV10, 0.33 (29%) in optB88-vdW and 0.29 (25%) in RPBE. In rev-vdW-DF2, all of them were too strong. RPBE's error is mostly that of NH₃ and two alkanes, which it binds too weakly or not at all. In rev-vdW-DF2, 7 differences between them of over 0.2 eV (0.61 on average) were 25% off, and 100% had the right sign. So rev-vdW-DF2 missed our pass mark (0.2 eV and 25%, with differences under 50% off and 85% right in sign). Trends between faces are barely tested. No measured case had a halogen, a precursor or a large ligand, or was on Mo or a compound.", "Against the 7 densest layers seen in vacuum on Ru and Rh, the mean absolute error was 0.10 of a layer (17% of the mean size) in rev-vdW-DF2, 0.14 (23%) in r²SCAN+rVV10, 0.10 (17%) in optB88-vdW and 0.08 (14%) in RPBE. Ours end where one more molecule binds by under 30 kT, partly at assumed temperatures, and Cl's and Br's were 56% and 31% too dense in rev-vdW-DF2, though slow sticking may limit the measured ones. Against 2 measured falls of binding with coverage on Ru, the mean absolute error was 0.18 eV (41% of the mean size) in rev-vdW-DF2, 0.15 (34%) in r²SCAN+rVV10, 0.18 (40%) in optB88-vdW and 0.07 (16%) in RPBE. So rev-vdW-DF2 met our pass mark (20% in the layers, and 0.2 eV and 50% in the falls). No measured case was of a large ligand, or on Mo or a compound.", "For 42 random fragments and faces, a search twice as long from another seed differed by 0.010 eV a copy on average over 216 counts (4% of their mean change with coverage), and 0.24 at worst, where no atom of the slab had moved by over 0.8 Å. Where one had, it was 0.037 eV a copy on average over 69 counts (11% of their mean change with coverage), and 0.23 at worst.", "In 54 random cases with no spin in the narrower cells, VASP's r²SCAN+rVV10 gave the changes in a copy's mean energy with coverage within 0.011 eV of this program's on average (2.4% of their mean size), and 0.05 eV at worst."], "search": "At each count the learned potential PET-MAD began 64 to 128 relaxations, of ordered and random arrangements and of changes to the lowest. Another learned potential also ranked the lowest, with short anneals. DFT relaxed up to 5 of each count, and a lower one may exist.", "reaction": "CH4(g) + NH3(g) → CN* + 3.5 H2(g)", "how_to_read": "A further copy's energy is the mean for those added since the row before. Structures have z from the clean slab's highest atom. Only the last listed copy vibrates, with everything else still, and it needn't be a typical one.", "clean_face_in_rev-vdW-DF2": {"sides_Å": [[10.96, 0.0], [-4.55, 8.89]], "repeats_of_its_smallest_cell": 2, "work_function_eV": 4.59, "highest_atoms_Å": "Si 6.18 3.92 -0.66; Si 3.90 8.36 -0.66; Si 1.31 2.72 -0.66; Si -0.97 7.17 -0.66; Ti 3.59 3.91 -0.83; Ti 1.31 8.36 -0.83; Ti -0.22 0.63 -0.83; Ti -2.49 5.07 -0.83; Ti 5.59 6.35 -0.42; Ti 7.86 1.90 -0.42; Ti 0.66 5.27 -0.41; Ti 2.94 0.82 -0.42; Si 2.96 6.28 0.00; Si 5.24 1.83 0.00; Si -0.94 3.18 0.00; Si -3.21 7.63 0.00"}, "layers": [{"copies": 1, "per_nm²": 1.0, "each_further_copy_eV": {"rev-vdW-DF2": 1.91, "r²SCAN+rVV10": 2.29, "optB88-vdW": 1.88, "RPBE": 2.68, "range": "0.80 eV, 37% of their mean size (0.41 eV without RPBE)", "signs": "agree"}, "in_rev-vdW-DF2": {"copies_by_their_bonds": {"C to 1 Si and 2 Ti; N to 1 Si and 2 Ti": 1}, "bonds_to_the_slab_Å": {"C–Si": "2.11", "C–Ti": "2.02 to 2.25", "N–Si": "2.19", "N–Ti": "2.03 to 2.23"}, "mean_bader_charge_e": -1.59, "work_function_eV": 4.75, "largest_move_of_a_slab_atom_Å": 0.33, "the_last_copy's_wavenumbers_cm-1": "240 317 427 449 479 1377", "structure_Å": "C 7.36 3.77 0.68; N 6.85 4.94 0.76"}}, {"copies": 2, "per_nm²": 2.1, "each_further_copy_eV": {"rev-vdW-DF2": 2.05, "r²SCAN+rVV10": 2.45, "optB88-vdW": 2.02, "RPBE": 2.82, "range": "0.80 eV, 34% of their mean size (0.43 eV without RPBE)", "signs": "agree"}, "mean_of_all_copies_eV": {"rev-vdW-DF2": 1.98, "r²SCAN+rVV10": 2.37, "optB88-vdW": 1.95, "RPBE": 2.75}, "in_rev-vdW-DF2": {"copies_by_their_bonds": {"C to 1 Si and 2 Ti; N to 1 Si and 2 Ti": 2}, "bonds_to_the_slab_Å": {"C–Si": "2.11 to 2.13", "C–Ti": "2.03 to 2.25", "N–Si": "2.19 to 2.21", "N–Ti": "2.04 to 2.23"}, "to_the_nearest_other_copy_Å": "4.93", "mean_bader_charge_e": -1.55, "work_function_eV": 4.9, "largest_move_of_a_slab_atom_Å": 0.36, "the_last_copy's_wavenumbers_cm-1": "233 314 419 446 477 1380", "structure_Å": "C 1.86 3.76 0.70; N 2.49 2.66 0.79; C 7.38 3.75 0.66; N 6.87 4.92 0.76"}}, {"copies": 3, "per_nm²": 3.1, "each_further_copy_eV": {"rev-vdW-DF2": 2.47, "r²SCAN+rVV10": 2.83, "optB88-vdW": 2.33, "RPBE": 3.05, "range": "0.72 eV, 27% of their mean size (0.50 eV without RPBE)", "signs": "agree"}, "mean_of_all_copies_eV": {"rev-vdW-DF2": 2.14, "r²SCAN+rVV10": 2.52, "optB88-vdW": 2.08, "RPBE": 2.85}, "in_rev-vdW-DF2": {"copies_by_their_bonds": {"C to 1 Si and 2 Ti; N to 1 Si and 2 Ti": 2, "C to 2 Ti; N to 1 Ti": 1}, "bonds_to_the_slab_Å": {"C–Si": "2.12 to 2.15", "C–Ti": "2.03 to 2.37", "N–Si": "2.21 to 2.23", "N–Ti": "2.03 to 2.25"}, "to_the_nearest_other_copy_Å": "3.07 to 4.98", "mean_bader_charge_e": -1.29, "work_function_eV": 5.34, "largest_move_of_a_slab_atom_Å": 0.36, "the_last_copy_is_bonded": "C to 2 Ti; N to 1 Ti", "the_last_copy's_wavenumbers_cm-1": "106 228 292 313 393 1852", "structure_Å": "C 1.88 3.67 0.77; N 2.51 2.57 0.82; C 7.39 3.75 0.67; N 6.90 4.92 0.75; C 1.02 7.21 1.08; N 0.73 6.31 1.82"}}, {"copies": 4, "per_nm²": 4.1, "each_further_copy_eV": {"rev-vdW-DF2": 2.54, "r²SCAN+rVV10": 2.83, "optB88-vdW": 2.29, "RPBE": 2.77, "range": "0.54 eV, 21% of their mean size (0.54 eV without RPBE)", "signs": "agree"}, "mean_of_all_copies_eV": {"rev-vdW-DF2": 2.24, "r²SCAN+rVV10": 2.6, "optB88-vdW": 2.13, "RPBE": 2.83}, "in_rev-vdW-DF2": {"copies_by_their_bonds": {"C to 2 Ti; N to 1 Ti": 4}, "bonds_to_the_slab_Å": {"C–Ti": "2.11 to 2.24", "N–Ti": "2.06"}, "to_the_nearest_other_copy_Å": "4.60", "mean_bader_charge_e": -0.94, "work_function_eV": 6.21, "largest_move_of_a_slab_atom_Å": 0.26, "the_last_copy's_wavenumbers_cm-1": "117 286 310 350 482 1726", "structure_Å": "C 6.62 0.37 1.06; N 7.39 1.07 1.69; C -1.31 5.14 1.06; N -0.29 5.36 1.69; C 4.34 4.82 1.06; N 5.12 5.52 1.69; C 0.97 0.69 1.06; N 1.99 0.91 1.69"}}, {"copies": 6, "per_nm²": 6.2, "each_further_copy_eV": {"rev-vdW-DF2": 2.76, "r²SCAN+rVV10": 3.1, "optB88-vdW": 2.66, "RPBE": 3.45, "range": "0.79 eV, 26% of their mean size (0.44 eV without RPBE)", "signs": "agree"}, "mean_of_all_copies_eV": {"rev-vdW-DF2": 2.41, "r²SCAN+rVV10": 2.77, "optB88-vdW": 2.31, "RPBE": 3.04}, "in_rev-vdW-DF2": {"copies_by_their_bonds": {"C to 2 Ti; N to 1 Ti": 2, "C to 1 Si and 2 Ti; N to 1 Si and 2 Ti": 2, "C to 1 Si and 1 Ti; N to 1 Ti": 2}, "bonds_to_the_slab_Å": {"C–Si": "1.85 to 2.27", "C–Ti": "2.04 to 2.37", "N–Si": "2.21 to 2.34", "N–Ti": "2.04 to 2.31"}, "to_the_nearest_other_copy_Å": "2.83 to 3.06", "mean_bader_charge_e": -1.04, "work_function_eV": 6.21, "largest_move_of_a_slab_atom_Å": 0.37, "the_last_copy_is_bonded": "C to 1 Si and 1 Ti; N to 1 Ti", "the_last_copy's_wavenumbers_cm-1": "131 205 321 353 436 1975", "structure_Å": "C 0.89 7.23 1.06; N 0.56 6.33 1.78; C 9.59 0.89 1.07; N 8.67 1.18 1.79; C 1.91 3.80 0.80; N 2.58 2.75 0.88; C 4.01 6.53 1.48; N 5.05 6.64 2.04; C 7.40 3.76 0.76; N 6.92 4.93 0.77; C -2.30 8.30 1.54; N -1.60 9.08 2.10"}}, {"copies": 8, "per_nm²": 8.2, "each_further_copy_eV": {"rev-vdW-DF2": 3.05, "r²SCAN+rVV10": 3.42, "optB88-vdW": 2.91, "RPBE": 3.68, "range": "0.77 eV, 24% of their mean size (0.51 eV without RPBE)", "signs": "agree"}, "mean_of_all_copies_eV": {"rev-vdW-DF2": 2.57, "r²SCAN+rVV10": 2.93, "optB88-vdW": 2.46, "RPBE": 3.2}, "in_rev-vdW-DF2": {"copies_by_their_bonds": {"C to 1 Si and 2 Ti; N to 1 Ti": 2, "C to 1 Si and 1 Ti; N to 1 Ti": 2, "C to 1 Si and 2 Ti; N to 1 Si and 2 Ti": 1, "C to 1 Si and 2 Ti; N to 2 Ti": 1, "C to 2 Ti; N to 1 Ti": 1, "C to 1 Si": 1}, "bonds_to_the_slab_Å": {"C–Si": "1.85 to 2.34", "C–Ti": "2.02 to 2.53", "N–Si": "2.04", "N–Ti": "2.00 to 2.34"}, "to_the_nearest_other_copy_Å": "2.65 to 2.87", "mean_bader_charge_e": -1.0, "work_function_eV": 6.72, "largest_move_of_a_slab_atom_Å": 0.43, "the_last_copy_is_bonded": "C to 1 Si", "the_last_copy's_wavenumbers_cm-1": "85 124 304 340 413 2152", "structure_Å": "C 7.32 3.70 0.68; N 6.74 4.82 0.62; C 4.25 2.67 1.11; N 3.76 3.67 1.54; C 1.09 0.84 1.01; N 1.99 1.04 1.79; C 0.24 7.24 0.75; N -0.05 8.42 1.01; C -0.04 3.93 1.51; N 0.65 4.74 2.05; C 4.06 6.63 1.56; N 5.14 6.72 2.02; C 9.40 0.76 1.03; N 8.50 1.04 1.76; C -2.61 6.89 1.69; N -2.25 6.31 2.64"}}, {"copies": 9, "per_nm²": 9.2, "each_further_copy_eV": {"rev-vdW-DF2": 3.68, "r²SCAN+rVV10": 4.05, "optB88-vdW": 3.66, "RPBE": 4.32, "range": "0.66 eV, 17% of their mean size (0.39 eV without RPBE)", "signs": "agree"}, "mean_of_all_copies_eV": {"rev-vdW-DF2": 2.7, "r²SCAN+rVV10": 3.05, "optB88-vdW": 2.59, "RPBE": 3.32}, "in_rev-vdW-DF2": {"copies_by_their_bonds": {"C to 1 Si and 2 Ti; N to 1 Si and 2 Ti": 2, "C to 1 Si": 2, "C to 2 Ti; N to 1 Ti": 2, "C to 1 Si and 1 Ti; N to 1 Ti": 1, "C to 1 Si and 2 Ti; N to 1 Ti": 1, "C to 1 Si and 2 Ti; N to 1 Si and 1 Ti": 1}, "bonds_to_the_slab_Å": {"C–Si": "1.84 to 2.17", "C–Ti": "2.00 to 2.43", "N–Si": "1.81 to 2.04", "N–Ti": "1.98 to 2.53"}, "to_the_nearest_other_copy_Å": "2.70 to 2.97", "mean_bader_charge_e": -1.08, "work_function_eV": 7.43, "largest_move_of_a_slab_atom_Å": 0.52, "the_last_copy_is_bonded": "C to 1 Si and 2 Ti; N to 1 Si and 1 Ti", "the_last_copy's_wavenumbers_cm-1": "343 353 446 517 551 1361", "structure_Å": "C 1.80 3.74 0.64; N 2.38 2.59 0.58; C 4.91 2.46 1.81; N 4.71 2.82 2.90; C 6.84 0.20 1.06; N 7.65 0.79 1.70; C -0.70 2.88 2.14; N -0.63 2.83 3.31; C 7.27 3.65 0.68; N 6.75 4.81 0.72; C 3.85 6.28 1.54; N 4.74 6.22 2.32; C 6.26 8.08 1.09; N 6.46 9.22 1.44; C -1.27 5.40 1.03; N -0.33 5.68 1.71; C -0.51 8.22 0.58; N -1.71 8.32 1.05"}}, {"copies": 10, "per_nm²": 10.3, "each_further_copy_eV": {"rev-vdW-DF2": 4.22, "r²SCAN+rVV10": 4.65, "optB88-vdW": 3.98, "RPBE": 4.66, "range": "0.68 eV, 16% of their mean size (0.67 eV without RPBE)", "signs": "agree"}, "mean_of_all_copies_eV": {"rev-vdW-DF2": 2.85, "r²SCAN+rVV10": 3.21, "optB88-vdW": 2.73, "RPBE": 3.46}, "in_rev-vdW-DF2": {"copies_by_their_bonds": {"C to 1 Si": 3, "C to 1 Si and 2 Ti; N to 1 Ti": 2, "C to 2 Ti; N to 1 Ti": 2, "C to 1 Si and 2 Ti; N to 1 Si and 2 Ti": 2, "C to 1 Si and 1 Ti": 1}, "bonds_to_the_slab_Å": {"C–Si": "1.84 to 2.42", "C–Ti": "2.02 to 2.44", "N–Si": "2.05 to 2.19", "N–Ti": "2.01 to 2.50"}, "to_the_nearest_other_copy_Å": "2.44 to 2.94", "mean_bader_charge_e": -0.93, "work_function_eV": 7.99, "largest_move_of_a_slab_atom_Å": 0.4, "the_last_copy_is_bonded": "C to 1 Si", "the_last_copy's_wavenumbers_cm-1": "81 115 309 334 425 2175", "structure_Å": "C -0.37 8.92 1.09; N 0.41 8.34 1.78; C 3.83 6.11 1.49; N 4.62 5.82 2.31; C 7.11 0.29 0.99; N 7.82 0.93 1.71; C -0.50 2.98 2.04; N -0.27 3.00 3.18; C -1.16 5.46 0.92; N -0.19 5.70 1.59; C 5.80 8.13 1.05; N 5.91 9.25 1.44; C -2.78 7.41 1.95; N -2.70 7.27 3.10; C 7.31 3.77 0.65; N 6.81 4.94 0.65; C 2.43 2.58 0.60; N 1.96 3.77 0.66; C 5.10 2.59 1.96; N 5.05 2.90 3.08"}}, {"copies": 11, "per_nm²": 11.3, "mean_of_all_copies_eV": {"rev-vdW-DF2": 2.91, "r²SCAN+rVV10": 3.29, "optB88-vdW": 2.79, "RPBE": 3.55}, "in_rev-vdW-DF2": {"copies_by_their_bonds": {"C to 1 Si and 2 Ti; N to 1 Si and 2 Ti": 2, "C to 1 Si": 2, "C to 1 Si and 2 Ti; N to 1 Si and 1 Ti": 1, "C to 1 Si and 2 Ti; N to 1 Ti": 1, "C to 1 Ti": 1, "C to 1 Ti; N to 2 Ti": 1, "C to 1 Si and 2 Ti; N to 2 Ti": 1, "C to 1 Si and 1 Ti; N to 1 Si and 1 Ti": 1, "C to 1 Si and 1 Ti; N to 1 Ti": 1}, "bonds_to_the_slab_Å": {"C–Si": "1.83 to 2.22", "C–Ti": "1.98 to 2.51", "N–Si": "1.72 to 2.04", "N–Ti": "1.99 to 2.46"}, "to_the_nearest_other_copy_Å": "2.42 to 2.92", "mean_bader_charge_e": -1.08, "work_function_eV": 7.63, "largest_move_of_a_slab_atom_Å": 1.71, "the_last_copy_is_bonded": "C to 1 Si and 1 Ti; N to 1 Ti", "the_last_copy's_wavenumbers_cm-1": "123 230 274 361 435 1958", "structure_Å": "C 1.37 3.53 0.39; N 2.00 2.44 0.30; C 4.73 7.75 0.85; N 4.34 6.69 1.41; C -1.36 4.93 1.05; N -0.54 4.97 1.93; C 3.12 0.75 2.12; N 3.32 0.94 3.26; C 7.23 0.94 1.95; N 6.66 0.43 1.02; C -3.20 6.88 2.25; N -3.39 6.52 3.34; C 7.19 3.62 0.58; N 6.65 4.77 0.56; C 2.27 5.69 3.14; N 1.76 5.89 4.16; C -0.39 7.98 0.72; N 0.53 7.17 0.93; C 4.59 2.98 1.38; N 4.00 3.96 1.73; C 10.22 1.98 1.33; N 10.48 1.00 1.96"}}, {"copies": 13, "per_nm²": 13.3, "mean_of_all_copies_eV": {"rev-vdW-DF2": 3.31, "r²SCAN+rVV10": 3.69, "optB88-vdW": 3.2, "RPBE": 4.0}, "in_rev-vdW-DF2": {"copies_by_their_bonds": {"C to 1 Si and 2 Ti; N to 1 Si and 2 Ti": 3, "N to 1 Si": 2, "C to 1 Ti": 2, "C to 1 Si and 1 Ti; N to 1 Ti": 2, "N to 1 Ti": 1, "C to 2 Si and 2 Ti; N to 1 Si and 2 Ti": 1, "C to 1 Si and 2 Ti; N to 1 Ti": 1, "C to 1 Si and 2 Ti": 1}, "bonds_to_the_slab_Å": {"C–Si": "1.85 to 2.40", "C–Ti": "1.97 to 2.54", "N–Si": "1.73 to 2.15", "N–Ti": "2.00 to 2.48"}, "to_the_nearest_other_copy_Å": "2.26 to 2.71", "mean_bader_charge_e": -0.94, "work_function_eV": 8.27, "largest_move_of_a_slab_atom_Å": 0.71, "the_last_copy_is_bonded": "C to 1 Si and 2 Ti", "the_last_copy's_wavenumbers_cm-1": "147 260 303 346 392 1979", "structure_Å": "C -2.30 6.97 3.26; N -2.64 7.15 2.14; C 3.27 0.93 1.84; N 3.31 1.01 3.01; C 2.36 6.57 2.98; N 2.56 6.63 1.80; C -0.10 1.79 1.39; N 0.36 0.77 1.76; C 1.58 3.68 0.49; N 2.14 2.57 0.31; C 4.27 9.21 0.52; N 4.82 8.11 0.62; C 6.63 4.82 0.47; N 7.11 3.67 0.51; C 4.56 3.18 1.34; N 3.89 4.07 1.72; C 5.58 6.13 3.14; N 5.63 6.21 1.95; C 8.40 2.17 1.94; N 8.57 2.39 3.08; C -0.75 8.09 0.47; N 0.03 7.09 0.53; C -1.35 4.78 1.08; N -0.51 4.86 1.93; C 6.40 0.90 1.25; N 5.92 0.16 2.03"}}], "denser_layers": "With 14 copies PET-MAD's relaxations left no such layer: two copies came within bonding distance (25 starts); one of the slab's atoms left its site (7 starts). DFT didn't try that count. Beyond 11 in the cell further copies bind over 3.5 eV more weakly than a lone one in rev-vdW-DF2, so those rows are forced packings. A real layer may saturate well before that, or take up more by rebuilding the face further.", "unevenness": "In rev-vdW-DF2 these counts lie above patches of a thinner and a denser layer: 10 (0.33 eV a cell). Either the copies gather into islands, or the denser layer rebuilds the face, or the cell or the search missed a lower arrangement.", "lower_structures": ["In rev-vdW-DF2, with 11 in the cell, a start in which one of the slab's atoms left its site ended 1.37 eV a cell lower, so that layer is at best metastable.", "In rev-vdW-DF2, with 13 in the cell, a start in which two copies came within bonding distance ended 2.11 eV a cell lower, so that layer is at best metastable."], "whether_the_methods_agree_on_further_copies": {"margin_eV": 0.05, "on_each_member's_sign": {"agree": 8, "disagree": 0}, "on_each_pair's_order": {"agree": 26, "disagree": 2}}, "doubts": ["Some of these results are doubtful; see the notes after them."], "notes_on_the_results": {"doubts": ["With 11 in the cell, atoms of the slab move by up to 1.7 Å, which the listed structures don't show. So those energies include a lifting of atoms or a rebuilding of the face, which wasn't searched for itself. They can lie several eV a cell above the lowest, so no further copy's energy is listed between such a row and the next."]}, "run_times": ["a search for a fragment's layers with the learned potential PET-MAD (94 atoms): 2,561 s on 16 vCPUs (Intel Xeon).", "anneals by molecular dynamics, and relaxations with a learned potential, and not DFT, 10 runs (66 to 90 atoms): 86 to 130 s each on one shared H100.", "relaxations with a learned potential, and not DFT, 10 runs (66 to 90 atoms): 1 to 5 s each on one shared H100.", "rev-vdW-DF2 relaxation of a slab in our DFT code, 43 runs (64 to 90 atoms): 35 to 238 s each on 16 vCPUs (AMD EPYC, Intel Xeon).", "rev-vdW-DF2 single point on a slab in our DFT code, with a search for lower electronic states, 12 runs (64 to 90 atoms): 60 to 535 s each on 16 vCPUs (AMD EPYC, Intel Xeon).", "r²SCAN+rVV10 single point on a slab in our DFT code, with a search for lower electronic states, 11 runs (64 to 90 atoms): 100 to 346 s each on 16 vCPUs (AMD EPYC, Intel Xeon).", "optB88-vdW single point on a slab in our DFT code, with a search for lower electronic states, 11 runs (64 to 90 atoms): 31 to 121 s each on 16 vCPUs (AMD EPYC, Intel Xeon).", "RPBE single point on a slab in our DFT code, with a search for lower electronic states, 11 runs (64 to 90 atoms): 23 to 52 s each on 16 vCPUs (AMD EPYC, Intel Xeon).", "rev-vdW-DF2 force constants of an adsorbate by finite differences in our DFT code, 10 runs (66 to 90 atoms): 108 to 446 s each on 16 vCPUs (AMD EPYC, Intel Xeon)."]}